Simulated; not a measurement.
{"formula": "HgZn2Te3", "space_group": "Cc", "property": "point defect", "of": {"defect": "interstitial Zn"}, "method": {"name": "HSE06 supercell at one k-point, with the atoms held where r²SCAN+rVV10 left them after a search in PBEsol, and corrected for its size", "program": "VASP 6.6.1, with our DFT code for the band gap and the permittivities, and pydefect 0.10.1 for the correction"}, "notes": ["Charges from +2 to 0 were calculated, in a supercell of 48 atoms whose images lie 11.6 Å apart. There, at one mean-value k-point, away from Γ, VASP relaxed seven defect structures with PBEsol, and then, with r²SCAN+rVV10, the best at each charge that the defect held. A relaxation stops, often at its first step in the second functional, once it is predicted to gain under 4 meV more in the first or 8 meV in the second, and that gain is counted. One that runs out of steps may have up to 50 meV left. The size correction (after Kumagai and Oba) uses a static permittivity of 13.3 to 13.6 by axis.", "Each charge's spin was chosen at a k-point that splits degenerate levels, and in PBEsol unless another came close there, so a higher one may be the true one. Only its likeliest places were calculated, so a lower one may have been missed. Only the nearest neighbours are listed, so longer bonds may be left out.", "The remaining notes are on the crystal's structure and ground state.", "Without spin–orbit coupling, a narrow gap in r²SCAN+rVV10 of a compound of Sb, Te, Hg or Tl can be too wide as well as too narrow.", "With spin–orbit coupling a gap in r²SCAN+rVV10 is usually too narrow, so it needn't be nearer the real one than the gap without."], "caution": "Some of these results are doubtful; see the notes after them.", "structure": {"cell": {"a": 7.609, "b": 13.22, "c": 7.603, "beta": 109.23}, "sites": [["Hg", "4a", 0, 0.0868, 0], ["Zn", "4a", 0.0021, 0.2538, 0.5027], ["Zn", "4a", 0.0018, 0.417, 0.0013], ["Te", "4a", 0.1088, 0.418, 0.3689], ["Te", "4a", 0.1344, 0.2604, 0.871], ["Te", "4a", 0.1372, 0.0925, 0.3911]], "relaxed_in": "r²SCAN+rVV10", "starting_structure": "a calculated one from the Alexandria database"}, "values": {"host_band_gap_eV": 1.44, "stable_charges": [2, 1, 0], "further_charges_may_be_stable": true, "transition_levels": [{"charges": "+2/+1", "above_valence_band_eV": 1.4, "below_conduction_band_eV": 0.04}, {"charges": "+1/0", "above_valence_band_eV": null, "below_conduction_band_eV": null}]}, "ground_state": {"method": "r²SCAN+rVV10", "program": "our DFT code", "energy_above_hull_meV_per_atom": 4, "magnetic_order": "none"}, "notes_on_the_results": {"notes": ["VASP then ran HSE06 on three of the defect's structures and on the perfect cell, with the atoms held. Those are the states that were stable in r²SCAN or might become so, and the hybrid hasn't tested any other charge. The valence-band top is the perfect cell's highest level, moved by r²SCAN's step from its k-point to the true top, and the gap of 1.4 eV is HSE06's by our DFT code. These values leave out spin–orbit coupling, which narrows the ground state's gap by 0.26 eV.", "As the Fermi level rises through the gap, the defect's charge goes from +2 to +1, then 0. (+2/+1) lies 1.40 eV above the valence-band top and 0.04 eV below the conduction-band bottom. (+1/0) isn't settled: at a charge of 0, a further electron may well be held like the one before it, but this method can't show by how much. It isn't known whether the defect can turn negative.", "Counting from the valence-band top, the study from r²SCAN+rVV10's energies, in the same gap, has (+2/+1) at 1.28 eV; (+1/0) at 1.38 eV.", "At a charge of +2, it has 4 Te at 2.68 to 2.80 Å, 1 Hg at 3.08 Å and 4 Zn at 3.17 to 3.24 Å. At a charge of +1, with one unpaired electron and 34% of the atoms' spin on one Zn, it has 4 Te at 2.72 to 2.84 Å, 2 Hg at 3.08 to 3.26 Å and 4 Zn at 3.11 to 3.21 Å.", "These further numbers aren't settled. By HSE06's own states, at +2, +1 and 0, (+1/0) lies 0.09 eV inside the conduction band."], "on_the_method": {"known_error": "This sort of defect wasn't checked systematically, but donors' levels deeper than 0.1 eV were 0.3 eV from measured ones on average, and anion vacancies' 0.5 eV."}}, "run_times": {"this_property": ["Our DFT code, r²SCAN single point, 2 runs (12 atoms): 9 s (3×3×3 k-mesh) and 48 s (5×5×5 k-mesh) on 4 vCPUs.", "Our DFT code, r²SCAN single point with band energies (12 atoms, 4×4×4 k-mesh, bands at 94 k-points): 43 s on 4 vCPUs (Intel Xeon 6975P-C).", "Our DFT code, r²SCAN single point with band energies (12 atoms, 4×4×4 k-mesh, bands at 5 k-points): 3 s on one H100 GPU.", "Our DFT code, HSE06 single point (12 atoms, 36 k-points): 3.5 min on 16 vCPUs (Intel Xeon).", "Our DFT code, r²SCAN single point with band energies (12 atoms, 4×4×4 k-mesh, bands at 4 k-points): 14 s on 4 vCPUs (AMD EPYC 9R45).", "Our DFT code, r²SCAN DFPT Γ-point phonons, permittivity and Born charges with their ground state (12 atoms, 4×4×4 k-mesh, further k-points of its own for the field's response): 18 min on 4 vCPUs (Intel Xeon 6975P-C).", "pydefect, finite-size charge corrections, 9 runs: 2 to 3 s each on 4 vCPUs (AMD EPYC), summing to 20 s.", "Its runs, timed or not, include those on the perfect crystal, and the semilocal search for the defect's structures."]}}